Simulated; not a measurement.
{"formula": "SrCaZnSbAs", "space_group": "Cmc2_1", "property": "surface energy and band edges", "of": {"face": "(1 3 0)", "termination": "Ca, with Zn at 0.50 Å beneath it as cut"}, "method": {"name": "r²SCAN+rVV10 on a slab, with HSE06 for the band edges that are marked so", "program": "dft", "known_error": "In our tests on ten faces, ionisation energies were on average 0.4 eV off in HSE06 and 0.8 in r²SCAN, and up to 1.1 and 1.7 too low (MgO), and seven faces' affinities 0.3 and 0.4 eV off on average, and up to 0.9 and 1.2; the surface energy is untested."}, "notes": ["The cut breaks 5.0 Ca–Sb (3.15 to 3.16 Å), 2.5 Sr–As (3.10 Å), 2.5 Sr–Sb (3.33 Å) and 2.5 Zn–As (2.57 Å) bonds per nm², besides 2.5 Ca–Zn (3.18 Å) contacts, for the two new faces together.", "The slab is bare and stoichiometric. A learned potential (PET-OMat) chose its cut and starting positions, from which r²SCAN+rVV10 relaxed it, with its middle held. A reconstruction may have been missed.", "The values leave out spin–orbit coupling.", "The remaining notes are on the crystal's structure and ground state.", "Without spin–orbit coupling, a narrow gap in r²SCAN+rVV10 of a compound of Sb, Te, Hg or Tl can be too wide as well as too narrow."], "structure": {"cell": {"a": 4.392, "b": 16.537, "c": 7.512}, "sites": [["Sr", "4a", 0, 0.2175, 0], ["Ca", "4a", 0, 0.0285, 0.3551], ["Zn", "4a", 0, 0.4101, 0.1962], ["Sb", "4a", 0, 0.4305, 0.5681], ["As", "4a", 0, 0.1596, 0.609]], "relaxed_in": "r²SCAN+rVV10", "starting_structure": "a calculated one from the Open Quantum Materials Database", "slab": {"atoms": 50, "thickness_A": 17.2, "surface_cell": {"a": 7.51, "b": 10.57, "gamma": 90.0}}}, "values": {"surface_energy_J_per_m2": 0.74, "ionisation_energy_eV": 3.17, "electron_affinity_eV": 2.48, "ionisation_energy_hse06_eV": 3.27, "electron_affinity_hse06_eV": 2.29, "gap_at_face_eV": 0.69, "tensile_surface_stress_averaged_over_directions_N_per_m": 0.4, "outer_atoms_move_out_from_slab_middle_A": {"Ca": -0.14}}, "ground_state": {"method": "r²SCAN+rVV10", "program": "dft", "energy_above_hull_meV_per_atom": 21, "magnetic_order": "none"}, "run_times": {"this_property": ["The learned potential PET-OMat, first guess at the structure, which DFT may not use (10 atoms): 9 s on 4 vCPUs (Intel Xeon).", "The learned potential PET-OMat, screening and relaxations of candidate slabs, 3 runs (at most 128 atoms): from 42 s (1 face) to 4.0 min (13 faces) on 16 vCPUs, summing to 5.6 min.", "r²SCAN+rVV10 relaxation in a fixed cell, 8 runs (cell with vacuum): from 13 s (20 atoms, 18 k-points, 6 steps) to 1.9 min (80 atoms, 6 k-points, 6 steps) on 16 vCPUs, summing to 6.2 min.", "r²SCAN+rVV10 single point, 11 runs: from 9 s (20 atoms, 28 k-points, cell with vacuum) to 66 s (80 atoms, 8 k-points, cell with vacuum) on 16 vCPUs, summing to 5.2 min.", "r²SCAN+rVV10 single point, 4 runs: from 24 s (10 atoms, 120 k-points) to 27 s (20 atoms, 12 k-points, cell with vacuum) on 4 vCPUs, summing to 1.7 min.", "r²SCAN+rVV10 single point with band energies, 4 runs (cell with vacuum): from 65 s (30 atoms, 28 k-points, bands at 26 k-points) to 3.7 min (80 atoms, 8 k-points, bands at 14 k-points) on 16 vCPUs (AMD EPYC), summing to 7.5 min.", "r²SCAN+rVV10 single point with band energies, 2 runs (10 atoms, bands at 1 k-point): 12 s (72 k-points) and 13 s (80 k-points) on 4 vCPUs (AMD EPYC).", "HSE06 single point with band energies (10 atoms, 72 k-points, bands at 2 k-points): 32 s on 16 vCPUs (AMD EPYC).", "HSE06 single point, 4 runs (cell with vacuum): from 49 s (20 atoms, 12 k-points) to 2.4 min (50 atoms, 3 k-points) on 16 vCPUs (AMD EPYC), summing to 5.8 min.", "Together these used 8.4 vCPU-hours.", "These runs were for 4 cuts of its faces together."]}}